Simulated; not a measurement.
{"formula": "CuAl2O4", "space_group": "P1", "property": "orbital make-up of the electronic states", "method": {"name": "r²SCAN+U (U = 3 eV on Cu), with Löwdin's projections of the states", "program": "our DFT code", "known_error": "In our tests on eleven compounds of Cr to Ni, VASP's U, which acts on other orbitals than our DFT code's, gave the d states 1 to 9 points more of the valence edge, in one made the lowest empty state another band's, and moved the d states' centre up by up to 0.4 eV and the anion's p down by up to 0.6 in the five where those were compared, while another choice of orbitals often changes a share by 10 to 60% of itself."}, "notes": ["Our DFT code projects the states on free atoms' orbitals, made orthogonal by Löwdin's method, and our own script averages over energy, so counts and shares are approximate.", "A shell's centre is the mean energy of the middle 80% of its filled states, over all its element's atoms, and its marks are the means around their 10% and 90% points. Its count includes its share of the bonds, so a formally empty shell has one too.", "What a shell has below the lowest energy that is counted, as in the 2s bands of N, O and F, is left out, so its count can be short.", "Energies are from the valence-band top, and states are counted down to −12 eV. A shell may have gaps between its marks, so its centre is a mean and needn't be a level. Weight in a distant band can pull a mark far out, and the centre too.", "The U lowers the filled states of the shell that it acts on and raises the empty ones, so these figures depend on its size.", "The shares of the highest filled and the lowest empty state are means over any states that are degenerate with them. Those within 0.3 eV can differ, since a flatter band nearby can outweigh that state.", "The rest of the states lies in shells that aren't named, such as most elements' outer s, or in no orbital, as between the atoms. Most metals' empty p shells aren't projected on, so their neighbours' counts and shares take in part of that weight.", "The remaining notes are on the crystal's structure and ground state.", "In our tests on ten oxides and oxychlorides of divalent Cu, the gap in r²SCAN with a U missed measured ones by 0.4 eV on average, and was from 1.0 too narrow to 0.4 too wide.", "r²SCAN+U can choose the wrong magnetic order, or give one to a crystal that really has none.", "With a U, an order of the d orbitals can distort a crystal far more than it really does."], "caution": "The crystal's structure or ground state is in some doubt; see the notes after the results.", "values": {"filled_shells": {"Cu 3d": {"electrons_per_atom": 9.2, "centre_eV": -3.95, "lower_mark_eV": -6.4, "upper_mark_eV": -1.6}, "Al 3p": {"electrons_per_atom": 0.7, "centre_eV": -5.32, "lower_mark_eV": -7.2, "upper_mark_eV": -3.0}, "O 2p": {"electrons_per_atom": 5.2, "centre_eV": -4.21, "lower_mark_eV": -7.0, "upper_mark_eV": -1.8}}, "shares_within_0.3_eV_of_the_valence_band_top_percent": {"O 2p": 55, "Cu 3d": 41, "Al 3p": 1, "the rest": 3}, "shares_within_0.3_eV_of_the_conduction_band_bottom_percent": {"Cu 3d": 73, "O 2p": 22, "Al 3p": 1, "the rest": 4}, "shares_of_the_highest_filled_state_percent": {"O 2p": 55, "Cu 3d": 42, "the rest": 3}, "shares_of_the_lowest_empty_state_percent": {"Cu 3d": 80, "O 2p": 15, "Al 3p": 1, "the rest": 5}}, "structure": {"cell": {"a": 5.68, "b": 5.71, "c": 23.467, "alpha": 89.78, "beta": 84.28, "gamma": 60.58}, "sites": [["Cu", "1a", 0, 0, 0], ["Cu", "1a", 0.0479, 0.4832, 0.9241], ["Cu", "1a", 0.2069, 0.3928, 0.2008], ["Cu", "1a", 0.2544, 0.8766, 0.1239], ["Cu", "1a", 0.3741, 0.3177, 0.4785], ["Cu", "1a", 0.4532, 0.2739, 0.324], ["Cu", "1a", 0.5982, 0.2142, 0.5983], ["Cu", "1a", 0.6521, 0.6741, 0.5261], ["Cu", "1a", 0.7961, 0.6074, 0.7998], ["Cu", "1a", 0.8467, 0.0856, 0.7233], ["Al", "1a", 0.0136, 0.9988, 0.498], ["Al", "1a", 0.0904, 0.7205, 0.5997], ["Al", "1a", 0.0971, 0.2074, 0.5986], ["Al", "1a", 0.1463, 0.9307, 0.2746], ["Al", "1a", 0.1905, 0.4096, 0.7012], ["Al", "1a", 0.291, 0.1142, 0.8002], ["Al", "1a", 0.2907, 0.6047, 0.7994], ["Al", "1a", 0.3925, 0.8085, 0.9015], ["Al", "1a", 0.4067, 0.7997, 0.3991], ["Al", "1a", 0.4935, 0.0007, 0.9995], ["Al", "1a", 0.4962, 0.5082, 0.9999], ["Al", "1a", 0.5303, 0.7447, 0.6771], ["Al", "1a", 0.5973, 0.2041, 0.1015], ["Al", "1a", 0.6998, 0.3957, 0.1996], ["Al", "1a", 0.7043, 0.901, 0.1992], ["Al", "1a", 0.7319, 0.1413, 0.8766], ["Al", "1a", 0.7992, 0.6076, 0.3012], ["Al", "1a", 0.9033, 0.7973, 0.3997], ["Al", "1a", 0.9042, 0.3063, 0.3991], ["Al", "1a", 0.9369, 0.5354, 0.0764], ["O", "1a", 0.0206, 0.7194, 0.7513], ["O", "1a", 0.0339, 0.246, 0.7486], ["O", "1a", 0.0625, 0.4751, 0.3528], ["O", "1a", 0.1007, 0.9552, 0.3514], ["O", "1a", 0.1041, 0.9519, 0.8496], ["O", "1a", 0.1103, 0.4508, 0.8418], ["O", "1a", 0.1928, 0.6888, 0.4448], ["O", "1a", 0.197, 0.1258, 0.4439], ["O", "1a", 0.2197, 0.1141, 0.9523], ["O", "1a", 0.2412, 0.6395, 0.9479], ["O", "1a", 0.2668, 0.8806, 0.5529], ["O", "1a", 0.271, 0.3789, 0.5608], ["O", "1a", 0.3091, 0.3463, 0.0492], ["O", "1a", 0.3172, 0.8433, 0.0422], ["O", "1a", 0.3585, 0.5757, 0.6534], ["O", "1a", 0.364, 0.083, 0.6526], ["O", "1a", 0.4232, 0.5067, 0.153], ["O", "1a", 0.4452, 0.0365, 0.1477], ["O", "1a", 0.4561, 0.2772, 0.754], ["O", "1a", 0.474, 0.769, 0.756], ["O", "1a", 0.5171, 0.7412, 0.2473], ["O", "1a", 0.5311, 0.2312, 0.2433], ["O", "1a", 0.5526, 0.9791, 0.8543], ["O", "1a", 0.5708, 0.4822, 0.851], ["O", "1a", 0.6155, 0.9136, 0.3511], ["O", "1a", 0.6156, 0.4778, 0.3504], ["O", "1a", 0.6592, 0.6733, 0.954], ["O", "1a", 0.6766, 0.1644, 0.9554], ["O", "1a", 0.7124, 0.6437, 0.4394], ["O", "1a", 0.7454, 0.1299, 0.4419], ["O", "1a", 0.7567, 0.374, 0.0542], ["O", "1a", 0.7765, 0.877, 0.0506], ["O", "1a", 0.8383, 0.8592, 0.5472], ["O", "1a", 0.8495, 0.3181, 0.5445], ["O", "1a", 0.865, 0.0688, 0.1537], ["O", "1a", 0.8813, 0.5591, 0.1546], ["O", "1a", 0.8986, 0.5602, 0.65], ["O", "1a", 0.9087, 0.0595, 0.6397], ["O", "1a", 0.9665, 0.7673, 0.2528], ["O", "1a", 0.9794, 0.276, 0.2508]], "relaxed_in": "r²SCAN+U (U = 3 eV on Cu)", "starting_structure": "a calculated one from the Materials Project"}, "ground_state": {"method": "r²SCAN+U", "program": "our DFT code", "energy_above_hull_meV_per_atom": 69, "magnetic_order": "ferrimagnetic"}, "notes_on_the_results": {"notes": ["The remaining notes are on the crystal's structure and ground state.", "The crystal's relaxation began in space group Cm with 70 atoms in the primitive cell, and didn't keep that symmetry.", "Another structure of this formula, one from the Materials Project in space group I4_1/amd, lies 27 meV per atom below the crystal.", "Its opposed Cu moments are equal, as in an antiferromagnet, and it counts as ferrimagnetic only because no symmetry relates their sites.", "The electrons with a U may settle in several states, and this is the lowest that a search found in this cell."]}, "run_times": {"this_property": ["Our DFT code, r²SCAN+U single point with density of states (70 atoms, 108 k-points, 363-point k-mesh for the density of states, spin-polarised): 17 min on 32 vCPUs (AMD EPYC)."]}}